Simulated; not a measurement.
{"formula": "Ba5Al5Sn", "space_group": "P-6m2", "property": "surface energy and work function", "of": {"face": "(0 0 0 1)", "terminations": ["BaSn, with Ba at 2.26 Å beneath it as cut", "Ba, with BaAl at 1.42 Å beneath it as cut"]}, "method": {"name": "r²SCAN on a slab", "program": "dft", "known_error": "In our r²SCAN tests, work functions were 0.2 eV too low on average and up to 0.7 (37 faces of 16 crystals), and five elements' mean surface energies within 21% of measurement; compounds' are untested."}, "notes": ["The surface stress is rough: in our test on one face of a metal, it went from 0.8 to 1.9 N/m with the mesh and the thickness.", "The cut breaks 12.6 Ba–Ba (4.16 to 4.52 Å), 12.6 Ba–Sn (3.69 to 4.16 Å) and 3.1 Ba–Al (3.66 Å) bonds per nm², for the two new faces together.", "The slab's two sides differ, so its energy and stress are their means, and any pair of numbers is in the order of the terminations.", "The slab is bare and stoichiometric. A learned potential (PET-OMat) chose its cut and starting positions, from which r²SCAN relaxed it, with its middle held. A reconstruction may have been missed, and no other thickness was tried.", "The values leave out spin–orbit coupling."], "structure": {"cell": {"a": 6.062, "c": 11.252}, "sites": [["Ba", "1a", 0, 0, 0], ["Ba", "2h", "1/3", "2/3", 0.3277], ["Ba", "2i", "2/3", "1/3", 0.2006], ["Al", "2g", 0, 0, 0.3256], ["Al", "3k", 0.8221, 0.1779, 0.5], ["Sn", "1c", "1/3", "2/3", 0]], "relaxed_in": "r²SCAN", "starting_structure": "a calculated one from the Materials Project", "slab": {"atoms": 11, "thickness_A": 11.3, "surface_cell": {"a": 6.06, "b": 6.06, "gamma": 120.0}}}, "values": {"mean_surface_energy_J_per_m2": 0.5, "work_function_eV": [2.8, 2.21], "mean_tensile_surface_stress_averaged_over_directions_N_per_m": 0.4, "outer_atoms_move_out_from_slab_middle_A": [{"Ba": 0.25, "Sn": -0.41}, {"Ba": -0.24}]}, "ground_state": {"method": "r²SCAN", "program": "dft", "energy_above_hull_meV_per_atom": 0, "magnetic_order": "none"}, "notes_on_the_results": {"notes": ["Another cut of this face gives 0.51 J/m², as the mean of its two sides."]}, "run_times": {"this_property": ["The learned potential PET-OMat, first guess at the structure, which DFT may not use (11 atoms): 12 s on 4 vCPUs (AMD EPYC).", "The learned potential PET-OMat, screening and relaxations of candidate slabs, 3 runs (at most 112 atoms): from 68 s (1 face) to 5.0 min (12 faces) on 16 vCPUs (AMD EPYC), summing to 7.3 min.", "r²SCAN relaxation in a fixed cell, 6 runs (cell with vacuum): from 12 s (11 atoms, 36 k-points, 5 steps) to 89 s (33 atoms, 18 k-points, 5 steps) on 16 vCPUs (AMD EPYC), summing to 5.4 min.", "r²SCAN single point, 2 runs (11 atoms): 26 s (81 k-points, cell with vacuum) and 33 s (486 k-points) on 4 vCPUs (AMD EPYC).", "r²SCAN single point, 8 runs: from 18 s (22 atoms, 45 k-points, cell with vacuum) to 1.9 min (33 atoms, 45 k-points, cell with vacuum) on 16 vCPUs (AMD EPYC), summing to 7.4 min.", "Together these used 5.4 vCPU-hours.", "These runs were for 6 cuts of its faces together."]}}